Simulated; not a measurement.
{"material": "amorphous SiO₂/largely crystalline HfO₂ with an oxide layer of 75% B and 25% P", "family": "dipole layers between amorphous silica and largely crystalline hafnia", "design": {"dopant": "P", "codopant": "B", "share": 75}, "added_cations_1e14_per_cm2": {"B": 5.44, "P": 1.81}, "method": "Learned potentials made this structure. NEP89 quenched the two films, and PET-MAD relaxed them, and then, with every mass set to 25 u, melted the middle of the stack at 5000 K, held it at 3200 K for 4.5 ps, cooled it to 1400 K in 9 ps and then to 100 K, and relaxed it. r²SCAN at 500 eV (PAW, Γ point, dipole correction) then relaxed it for up to 12 steps, towards 0.12 eV/Å. Atoms tagged 0 stayed where the potentials put them, and those tagged 2 moved as one body. The undoped stacks' and crystalline oxides' values were calculated beforehand in the DFT code, with the same PAW files. A threshold shift is the vacuum step of a blank, which is the same stack with a layer of HfO₂, less this stack's. In trials with P alone, no chain of bonds joined the silica to the hafnia in 3 of 16 cells. The shift of such a cell is that of two separate faces with the oxide between them, and not of a bonded gate stack.", "check_against_measurements": "This method missed its check: for six elements, differences between mean shifts were 0.32 V off, where 0.25 was allowed and predicting no change gives 0.44. That supports a large change's direction, and not its size. The other quantities are unchecked. No measured shift was compared for B. No measured shift was compared for P.", "limits": "There is no silicon channel, gate metal or fixed charge, and the layer was put at the interface by hand. The potentials have no explicit long-range electrostatics. PET-MAD's energies favour large dipoles more than r²SCAN's do, so it probably exaggerates differences between layers. The slab's free faces can set its gap. The melt's height is fixed by an assumed volume for each oxide, which the added thickness mostly repeats.", "note": "This is one small glass. Its step scatters from glass to glass by 0.6 to 1.2 V, depending on the layer, so only the mean of many is a prediction. A state's shares are as the DFT code divides it among the atoms, and another division would give other shares.", "zero_of_the_shifts": "The blank only adds HfO₂ to HfO₂, which should shift nothing, yet its vacuum step lies 0.26 ± 0.05 V from that of the stack with no layer, for an unknown cause. So the zero of these shifts is unsure by about that much, and those from the blank were mostly more negative than the measured ones.", "threshold_shift_of_all_cells_V": {"mean": -0.31, "standard_error": 0.099, "cells": 124, "mean_from_the_stack_with_no_layer": -0.061}, "r2SCAN": {"vacuum_step_hafnia_less_silica_eV": -1.484, "slab_gap_eV": 4.328, "highest_filled_state_shares": {"O": 0.94, "Si": 0.0, "Hf": 0.03, "B": 0.03, "P": 0.0}, "lowest_empty_state_shares": {"O": 0.39, "Si": 0.0, "Hf": 0.6, "B": 0.0, "P": 0.0}, "threshold_shift_V": 0.6, "largest_force_left_eV_per_angstrom": 0.131, "dopants": {"B": {"effective_coordination_number": 2.98, "oxygen_bond_angstrom": 1.365, "share_of_its_oxygens_on_Si": 0.23, "share_of_its_oxygens_on_Hf": 0.38}, "P": {"effective_coordination_number": 3.9, "oxygen_bond_angstrom": 1.54, "share_of_its_oxygens_on_Si": 0.14, "share_of_its_oxygens_on_Hf": 0.71}}, "Si_O_Si_bridges": 46, "oxygens_on_one_Si": 4, "O_O_bonds": 0}, "structure_from_the_learned_potentials": {"cell_angstrom": [10.5, 10.5, 29.0], "elements": "O Si O O O O Si O O O Si O O Si O O Si Si Si O O Si O O O Si Si O Si O O O Si O O Si Si O O Si O Si O Si O O O O Si Si O O Si O O Si O O Si O O O O O O O Si O O O Si O O O Hf O O O O O Hf O O Hf O O Hf O O O Hf O O O Hf O O O Hf O Hf O O O O O O O O O O O Hf O O Hf Hf Hf O O Hf O O Hf Hf Hf Hf Hf Hf Hf O O O Hf Hf Hf O O O O O O Hf O O O O O O O B B O O O B O O O P B B B O P O", "tags": "0100100010110011011101001011001101001001100010000001001000010111011011111122122211121122122121122121112221121222221121222221212221111111211112121111111111111111111111", "positions_angstrom": [[7.891, 5.193, 6.312], [9.342, 1.783, 10.349], [6.822, 0.282, 8.042], [1.609, 0.13, 7.992], [1.82, 1.518, 10.274], [0.536, 1.276, 5.871], [8.693, 3.921, 6.976], [8.406, 7.182, 8.013], [2.986, 9.551, 11.698], [0.491, 7.145, 7.906], [8.922, 4.59, 10.098], [7.816, 1.766, 9.844], [2.058, 3.404, 5.362], [9.74, 7.282, 8.952], [9.655, 6.056, 10.084], [6.995, 8.774, 9.837], [4.563, 2.6, 8.251], [3.017, 0.141, 12.888], [3.248, 5.144, 11.482], [7.4, 4.525, 10.666], [5.439, 8.671, 7.745], [9.615, 9.391, 11.346], [3.94, 5.146, 5.224], [1.858, 6.798, 5.633], [2.967, 5.579, 9.949], [4.308, 0.776, 5.922], [6.147, 5.525, 10.807], [0.265, 8.938, 12.369], [6.03, 9.64, 8.896], [7.02, 7.79, 5.839], [5.444, 8.833, 11.921], [3.513, 1.521, 12.244], [7.302, 1.797, 8.308], [9.825, 8.64, 9.894], [4.41, 7.724, 5.478], [0.564, 7.515, 6.309], [6.896, 8.337, 11.403], [9.622, 7.086, 5.682], [4.414, 2.258, 5.173], [3.007, 2.36, 10.968], [9.616, 0.531, 11.333], [1.221, 1.483, 8.795], [6.127, 2.892, 8.348], [3.434, 6.524, 5.959], [4.874, 5.005, 11.68], [3.928, 3.719, 7.296], [5.436, 10.142, 5.565], [4.317, 1.161, 7.514], [8.194, 6.815, 6.433], [3.628, 3.622, 5.707], [8.135, 2.38, 7.024], [5.24, 4.963, 15.128], [0.884, 2.815, 6.291], [3.536, 6.479, 7.569], [10.128, 1.455, 8.979], [1.424, 10.497, 6.371], [8.848, 4.271, 8.537], [2.868, 0.084, 5.634], [5.616, 8.594, 6.128], [9.677, 3.319, 10.839], [0.703, 9.109, 6.052], [6.87, 6.752, 11.57], [2.496, 3.725, 11.615], [4.858, 10.257, 9.84], [10.112, 3.799, 6.203], [4.044, 2.648, 9.773], [3.994, 6.492, 9.099], [1.507, 2.741, 7.808], [5.519, 5.948, 9.351], [8.212, 8.959, 12.07], [4.255, 9.116, 10.842], [3.868, 7.909, 9.87], [3.022, 8.434, 19.508], [8.129, 9.266, 18.698], [10.094, 0.628, 22.297], [8.347, 10.011, 22.01], [10.018, 1.074, 20.115], [6.595, 9.689, 23.822], [8.345, 7.288, 21.818], [8.342, 2.038, 21.811], [8.809, 3.315, 16.724], [4.628, 0.903, 18.163], [9.353, 1.588, 17.755], [4.844, 8.542, 23.399], [10.08, 6.205, 20.183], [1.586, 0.002, 13.597], [1.343, 8.544, 23.403], [1.343, 4.765, 22.013], [5.33, 8.471, 18.27], [4.843, 10.012, 22.008], [8.343, 3.289, 23.397], [6.42, 3.429, 19.795], [8.344, 4.763, 22.011], [3.551, 4.05, 16.578], [8.644, 7.607, 19.759], [3.095, 1.996, 23.766], [3.098, 7.248, 23.775], [6.628, 6.735, 15.885], [6.594, 5.877, 22.302], [3.127, 0.713, 20.19], [9.917, 10.172, 18.112], [1.429, 0.376, 18.253], [4.841, 4.764, 22.011], [6.59, 7.249, 23.77], [6.593, 1.997, 23.764], [3.022, 5.951, 20.19], [6.891, 1.941, 17.631], [4.84, 7.289, 21.815], [5.61, 8.974, 15.486], [4.841, 2.038, 21.811], [10.09, 1.995, 23.77], [1.343, 10.013, 22.01], [3.093, 0.628, 22.296], [1.34, 7.291, 21.82], [5.52, 0.984, 15.659], [8.161, 2.06, 19.572], [8.345, 8.541, 23.401], [2.754, 4.62, 18.275], [3.092, 9.69, 23.823], [1.34, 2.04, 21.813], [4.842, 3.289, 23.396], [10.095, 9.688, 23.826], [10.091, 7.246, 23.779], [1.34, 7.176, 19.647], [10.093, 5.879, 22.304], [1.461, 1.951, 19.629], [1.342, 3.291, 23.399], [6.595, 0.626, 22.295], [3.092, 5.879, 22.303], [6.898, 8.347, 17.069], [10.459, 8.656, 19.433], [3.295, 3.195, 19.651], [6.652, 0.864, 20.206], [6.848, 5.03, 18.633], [4.674, 7.135, 19.663], [4.932, 2.02, 19.719], [6.593, 4.437, 23.824], [8.606, 3.891, 18.662], [7.08, 4.529, 16.604], [1.111, 3.438, 18.442], [4.88, 5.574, 18.402], [10.093, 4.436, 23.827], [3.29, 10.058, 18.336], [3.092, 4.437, 23.826], [3.044, 4.666, 14.376], [0.909, 5.71, 14.239], [0.836, 8.481, 14.591], [6.634, 6.412, 20.205], [4.212, 10.327, 13.943], [7.827, 2.034, 15.389], [2.155, 5.492, 13.773], [6.309, 5.442, 15.83], [2.524, 6.089, 12.576], [10.011, 4.485, 15.74], [3.456, 9.987, 16.267], [3.957, 4.556, 15.392], [7.574, 10.264, 16.448], [7.93, 6.768, 18.112], [10.1, 6.845, 15.829], [6.976, 1.153, 16.311], [0.865, 9.311, 13.527], [0.032, 8.128, 15.634], [0.036, 5.656, 15.283], [10.138, 9.083, 16.517], [4.681, 10.131, 15.386], [1.695, 6.28, 17.958]]}, "structure_after_r2SCAN": {"cell_angstrom": [10.5, 10.5, 29.0], "elements": "O Si O O O O Si O O O Si O O Si O O Si Si Si O O Si O O O Si Si O Si O O O Si O O Si Si O O Si O Si O Si O O O O Si Si O O Si O O Si O O Si O O O O O O O Si O O O Si O O O Hf O O O O O Hf O O Hf O O Hf O O O Hf O O O Hf O O O Hf O Hf O O O O O O O O O O O Hf O O Hf Hf Hf O O Hf O O Hf Hf Hf Hf Hf Hf Hf O O O Hf Hf Hf O O O O O O Hf O O O O O O O B B O O O B O O O P B B B O P O", "tags": "0100100010110011011101001011001101001001100010000001001000010111011011111122122211121122122121122121112221121222221121222221212221111111211112121111111111111111111111", "positions_angstrom": [[7.891, 5.193, 6.312], [9.332, 1.8, 10.345], [6.822, 0.282, 8.042], [1.609, 0.13, 7.992], [1.829, 1.49, 10.276], [0.536, 1.276, 5.871], [8.693, 3.921, 6.976], [8.406, 7.182, 8.013], [3.179, 9.471, 11.929], [0.491, 7.145, 7.906], [8.908, 4.595, 10.098], [7.812, 1.785, 9.838], [2.058, 3.404, 5.362], [9.74, 7.282, 8.952], [9.633, 6.067, 10.086], [7.048, 8.813, 9.827], [4.563, 2.6, 8.251], [3.174, 0.132, 13.049], [3.222, 5.122, 11.493], [7.384, 4.504, 10.65], [5.439, 8.671, 7.745], [9.704, 9.404, 11.308], [3.94, 5.146, 5.224], [1.858, 6.798, 5.633], [2.927, 5.59, 9.966], [4.308, 0.776, 5.922], [6.132, 5.508, 10.773], [0.472, 9.127, 12.242], [6.03, 9.64, 8.896], [7.02, 7.79, 5.839], [5.61, 8.888, 11.972], [3.546, 1.478, 12.258], [7.302, 1.797, 8.308], [9.879, 8.654, 9.856], [4.41, 7.724, 5.478], [0.564, 7.515, 6.309], [7.005, 8.327, 11.381], [9.622, 7.086, 5.682], [4.414, 2.258, 5.173], [3.025, 2.31, 10.981], [9.574, 0.538, 11.312], [1.221, 1.483, 8.795], [6.127, 2.892, 8.348], [3.434, 6.524, 5.959], [4.856, 5.022, 11.658], [3.928, 3.719, 7.296], [5.436, 10.142, 5.565], [4.317, 1.161, 7.514], [8.194, 6.815, 6.433], [3.628, 3.622, 5.707], [8.135, 2.38, 7.024], [5.596, 5.173, 15.43], [0.884, 2.815, 6.291], [3.536, 6.479, 7.569], [10.129, 1.474, 8.98], [1.424, 10.497, 6.371], [8.848, 4.271, 8.537], [2.868, 0.084, 5.634], [5.616, 8.594, 6.128], [9.672, 3.331, 10.841], [0.703, 9.109, 6.052], [6.875, 6.746, 11.492], [2.518, 3.679, 11.626], [4.864, 10.226, 9.873], [10.112, 3.799, 6.203], [4.05, 2.62, 9.778], [3.981, 6.48, 9.114], [1.507, 2.741, 7.808], [5.496, 5.89, 9.31], [8.361, 8.853, 12.053], [4.364, 9.087, 10.938], [3.959, 7.865, 9.979], [3.32, 8.646, 19.799], [8.456, 9.52, 18.904], [10.403, 0.87, 22.564], [8.656, 10.254, 22.277], [10.336, 1.314, 20.373], [6.904, 9.932, 24.089], [8.654, 7.53, 22.085], [8.651, 2.281, 22.078], [9.102, 3.528, 16.951], [5.036, 1.0, 18.473], [9.622, 1.788, 17.994], [5.152, 8.785, 23.666], [10.366, 6.45, 20.446], [1.754, -0.064, 13.783], [1.652, 8.786, 23.67], [1.652, 5.008, 22.28], [5.596, 8.67, 18.55], [5.152, 10.255, 22.274], [8.652, 3.532, 23.664], [6.739, 3.64, 20.058], [8.653, 5.006, 22.277], [3.683, 4.432, 16.673], [8.943, 7.866, 20.013], [3.404, 2.239, 24.033], [3.407, 7.49, 24.042], [6.924, 7.016, 16.136], [6.903, 6.119, 22.568], [3.446, 0.94, 20.45], [10.268, 10.396, 18.336], [1.754, 0.624, 18.521], [5.15, 5.007, 22.278], [6.899, 7.491, 24.037], [6.902, 2.24, 24.031], [3.317, 6.154, 20.452], [7.144, 2.216, 17.826], [5.149, 7.532, 22.082], [5.753, 9.226, 15.784], [5.15, 2.281, 22.077], [10.399, 2.238, 24.036], [1.652, 10.256, 22.277], [3.402, 0.87, 22.562], [1.649, 7.534, 22.087], [5.737, 1.251, 15.85], [8.483, 2.277, 19.828], [8.654, 8.784, 23.668], [3.053, 4.863, 18.474], [3.401, 9.932, 24.09], [1.649, 2.283, 22.08], [5.151, 3.532, 23.663], [10.404, 9.931, 24.093], [10.4, 7.489, 24.046], [1.635, 7.4, 19.915], [10.402, 6.122, 22.571], [1.781, 2.189, 19.882], [1.651, 3.534, 23.666], [6.904, 0.868, 22.562], [3.401, 6.122, 22.57], [7.141, 8.616, 17.325], [10.773, 8.888, 19.669], [3.643, 3.394, 19.794], [6.986, 1.082, 20.474], [7.166, 5.253, 18.898], [4.964, 7.324, 19.927], [5.262, 2.223, 19.977], [6.902, 4.68, 24.091], [8.902, 4.096, 18.891], [7.45, 4.822, 16.858], [1.409, 3.684, 18.72], [5.187, 5.763, 18.654], [10.402, 4.679, 24.093], [3.611, 10.262, 18.622], [3.4, 4.68, 24.093], [3.574, 4.938, 14.352], [1.44, 5.945, 14.739], [0.415, 8.59, 14.496], [6.933, 6.619, 20.473], [4.376, 10.551, 14.164], [8.072, 2.28, 15.597], [2.473, 5.614, 13.939], [6.646, 5.708, 16.099], [2.478, 6.024, 12.616], [10.36, 4.666, 15.994], [3.644, 10.346, 16.527], [4.276, 4.84, 15.53], [7.773, 10.514, 16.65], [8.189, 7.036, 18.392], [10.448, 7.029, 16.195], [7.202, 1.413, 16.513], [0.862, 9.4, 13.52], [0.16, 8.33, 15.812], [0.428, 5.86, 15.64], [10.501, 9.333, 16.72], [4.86, 10.408, 15.623], [2.009, 6.528, 18.226]]}, "run_times": ["melt and quench of 2 cells with the learned potential PET-MAD, 64 runs (166 atoms): 1,981 to 5,864 s each on 4 vCPUs (AMD EPYC, Intel Xeon).", "r²SCAN relaxation, 127 runs (166 atoms): 99 to 917 s each on 16 vCPUs (AMD EPYC, Intel Xeon).", "HSE06 single point, 4 runs (166 atoms): 399 to 1,049 s each on 16 vCPUs (AMD EPYC, Intel Xeon)."]}